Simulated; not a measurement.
{"formula": "Cs2Sc2TiS6", "space_group": "C2/m", "property": "spin–orbit splittings at the band edges", "method": {"name": "r²SCAN with spin–orbit coupling", "program": "dft", "known_error": "In our tests on 11 semiconductors with no atom heavier than tellurium, r²SCAN's split-off energies were typically 5% under the measured ones (in Carrier and Wei, arXiv:cond-mat/0403409), while its gaps are usually too narrow, and its spin splittings have had only one test against measurement (Sakano et al., arXiv:1205.3005)."}, "notes": ["The bands, and so the gap, were made self-consistent with spin–orbit coupling, with no atom moved.", "The crystal has an inversion, which with time reversal keeps every level twofold, so no band's spins are split.", "Coordinates of k are in the reciprocal axes of the conventional cell.", "The remaining notes are on the crystal's structure and ground state.", "The gap in r²SCAN+rVV10 is typically 20 to 30% too narrow, by our tests."], "structure": {"cell": {"a": 6.401, "b": 11.062, "c": 8.405, "beta": 105.38}, "sites": [["Cs", "4g", 0, 0.1683, 0], ["Sc", "4h", 0, 0.3328, 0.5], ["Ti", "2c", 0, 0, 0.5], ["S", "4i", 0.261, 0, 0.3301], ["S", "8j", 0.2201, 0.1584, 0.6715]], "relaxed_in": "r²SCAN+rVV10", "starting_structure": "a calculated one from the Alexandria database"}, "values": {"r²SCAN_gap_without_the_coupling_eV": 1.3, "r²SCAN_gap_with_the_coupling_eV": 1.27, "valence_top_at": "Γ", "conduction_bottom_at": "zone-boundary point k = (0, 1, 0)", "valence_spin_splitting_meV": 0, "valence_spin_splitting_coefficient_α_eV_Å": 0, "conduction_spin_splitting_meV": 0, "conduction_spin_splitting_coefficient_α_eV_Å": 0}, "ground_state": {"method": "r²SCAN+rVV10", "program": "dft", "energy_above_hull_meV_per_atom": 29, "magnetic_order": "none"}, "notes_on_the_results": {"notes": ["Without the coupling, neither edge is a threefold level that lies clear of the other bands, so no split-off energy is given."]}, "run_times": {"this_property": ["r²SCAN single point, 2 runs (11 atoms): 10 s (36 k-points) and 21 s (144 k-points) on 4 vCPUs (Intel Xeon).", "r²SCAN single point with band energies (11 atoms, 36 k-points, bands at 83 k-points): 9 s on 16 vCPUs (Intel Xeon).", "r²SCAN single point with band energies (11 atoms, 36 k-points, bands at 37 k-points): 22 s on 4 vCPUs (Intel Xeon).", "r²SCAN+SOC single point with band energies (11 atoms, 36 k-points, with a search for the band edges over many further k-points): 11 s on 16 vCPUs (Intel Xeon).", "Together these used 8.9 vCPU-minutes."]}}